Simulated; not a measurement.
{"what": "Modifying a surface, as before an etch: OH replaced by Cl, on hydroxylated monoclinic HfO₂(-111), with 2.3 terminal OH and 2.3 bridging OH per nm²", "coverage": "4 exchanges in the cell, which is 3.1 per nm², or 4/3 for each (1×1) cell of the unreconstructed face", "series": "The coverage changes, through 1, 2, 4 and 6 in the cell.", "method": "Plane-wave PAW DFT in our DFT code, with a smooth cutoff centred on 570 eV, a Γ-centred 2×2 mesh, a dipole correction, and Gaussian smearing of 0.02 eV, extrapolated to zero. Slabs and gases were relaxed in r²SCAN+rVV10. RPBE, rev-vdW-DF2 and HSE06 are single points on the r²SCAN+rVV10 structures and lattice, and of those only rev-vdW-DF2 has dispersion. The cell keeps the untreated lattice, so a modified layer can be strained. Energies have no zero-point, thermal or spin–orbit terms, and none is a barrier. Each slab's energy had a search for lower electronic states, spin-polarised ones included (a lighter one in HSE06). Each gas is the lowest of a few shapes, in each functional's own lowest spin, which needn't be the measured ground state.", "starting_surface": "Hf₃₆H₁₂O₇₈, over 131.0 Å². The slab was cut from the bulk crystal, with 3 trilayers, of which the lowest is held. Water was split on it, at places that were sought with the learned potential PET-MAD and ranked in r²SCAN+rVV10. Its back has the same ending, which is held too. A terminal OH can lean over to bridge two Hf at almost no change of energy, so an adsorbate can move it. On the like face of ZrO₂ every OH is bridging.", "search": "Basin hopping with short anneals, on the learned potentials PET-MAD-XS and PET-MAD-S (1.6), which have no spin, tried 5,611 structures, with the added atoms on the surface, in its bonds and beneath it. The lowest structures on like materials and with other added elements were also tried here, first on a learned potential. The surface's own atoms could move, but none was added or lost beyond the exchange, which fixes only the net composition. A structure didn't count if a molecule had come off (but for a hydride that hydrogen bonds hold), if two like added atoms had bonded, if one lay among the held atoms, or if it stood over 6 Å above the starting top. DFT calculated 16 of them and relaxed 14, with PET-MAD-S choosing the optimiser's steps. The lowest in this cell needn't be the real surface's form, nor one that it can reach.", "known_errors": "This surface's values haven't been checked against measurements. On elemental metals, r²SCAN+rVV10 overbound 14 measured adatoms by a mean 12% of their bonds (0.41 eV), and RPBE erred by 5%. Against nine measured enthalpies of reactions among main-group gases, the bare electronic energies were off by a mean 2% (0.16 eV) in r²SCAN+rVV10, 8% in RPBE, 5% in rev-vdW-DF2 and 2% in HSE06. Against four of tungsten's fluorides, which also lack spin–orbit coupling, r²SCAN+rVV10 overbound by a mean 7% (0.9 eV). Removal energies haven't been checked against measurements, and aren't etch rates. They can jump by several eV between coverages, with how well the hole heals. Of about 1,600 whose remaining atoms another calculation also reached, a fifth were over 10% lower with the rest in its lowest known form. RPBE's removal energies can be far below the others'. In one test each on Si, TiN and HfO₂, relaxing the slabs in RPBE at its own volume raised them by 1, 5 and 19% (up to 0.65 eV), which closed under a fifth of that difference. A second search, twice as hard and from another seed, ended over 0.05 eV a cell above or below the first in 3 of 78 plain overlayers, and in 33 of 76 rebuilt layers. Those 33 differed by a median 3% of the mean reaction energy (0.04 eV), and four by over 10%. On the same structures and one k-point, VASP differed from our DFT code by a mean 0.7% in both 173 reaction energies (0.01 eV) and 100 removal energies (0.03 eV).", "lowest_structure_in_r²SCAN+rVV10": "The added atoms lie on the surface, and break none of its back bonds.", "reaction_energies_eV (negative is downhill)": [{"reaction": "OH(surface) + HCl(g) → Cl(surface) + H₂O(g)", "mean_from_the_starting_surface": {"r²SCAN+rVV10": -0.42, "RPBE": -0.26, "rev-vdW-DF2": -0.35, "HSE06": -0.38}, "methods_on_its_sign": "they agree", "mean_from_2_to_4_in_the_cell": {"r²SCAN+rVV10": -0.28, "RPBE": -0.18, "rev-vdW-DF2": -0.25, "HSE06": -0.28}}, {"reaction": "OH(surface) + 1/2 Cl₂(g) → Cl(surface) + 1/2 O₂(g) + 1/2 H₂(g)", "mean_from_the_starting_surface": {"r²SCAN+rVV10": 1.11, "RPBE": 1.19, "rev-vdW-DF2": 1.21, "HSE06": 1.26}, "methods_on_its_sign": "they agree"}], "the_modified_layer": {"about": "All in r²SCAN+rVV10, as means over each group. For the surface's own atoms, two numbers are the values before and after the modification. Bonds are judged by distance. A back bond joins two of the starting surface's atoms, other than H and terminal groups, and counts as broken once it's 25% longer or another atom has gone into it. ICOHP (more negative for a stronger covalent bond, and not a bond energy) and the bond order ICOBI come from our DFT code's own, still provisional projection, and compare only between bonds of the same elements. Bader's charges are left out where their basins are in doubt. Löwdin's depend on the projection, and show only trends.", "added_atoms": [{"atoms": "3 Cl, bonded to 2 Hf", "height_over_those_Å": 1.97, "Bader_charge_e": -0.71, "Löwdin_charge_e": -0.35, "Cl–Hf": {"length_Å": 2.705, "range_Å": [2.54, 2.99], "ICOHP_eV": -2.8, "ICOBI": 0.43}}, {"atoms": "1 Cl, bonded to 1 Hf", "height_over_those_Å": 2.24, "Bader_charge_e": -0.73, "Löwdin_charge_e": -0.41, "Cl–Hf": {"length_Å": 2.578, "ICOHP_eV": -3.53, "ICOBI": 0.54}}], "lowest_and_highest_added_atom_over_the_starting_top_Å": [-0.6, -0.33], "mean_distance_to_the_nearest_like_added_atom_Å": {"Cl": 4.03}, "the_surface's_atoms": [{"atoms": "5 Hf, bonded to 1 Cl of the added atoms", "rise_Å": -0.05, "Bader_charge_e": [2.72, 2.7], "change_of_Löwdin_charge_e": -0.05, "back_bonds_an_atom": {"before": 6.2, "kept": 6.0, "lost_in_the_exchange": 0.2}, "kept_back_bonds": {"to": "O", "length_Å": [2.158, 2.141], "ICOHP_eV": [-4.31, -4.42], "ICOBI": [0.517, 0.538]}}, {"atoms": "1 Hf, bonded to 2 Cl of the added atoms", "rise_Å": 0.11, "Bader_charge_e": [2.72, 2.69], "change_of_Löwdin_charge_e": -0.09, "back_bonds_an_atom": {"before": 6.0, "kept": 5.0, "lost_in_the_exchange": 1.0}, "kept_back_bonds": {"to": "O", "length_Å": [2.111, 2.118], "ICOHP_eV": [-4.91, -4.74], "ICOBI": [0.606, 0.594]}}], "broken_back_bonds_in_the_cell": 0}, "levels_eV": {"about": "The edges are the highest filled and lowest empty levels on the mesh, from the vacuum over the top face. The whole slab's are often states of its untreated back. They are a thin slab's, which may be surface states, and aren't the bulk's ionisation energy or electron affinity.", "edges": {"r²SCAN+rVV10": {"before": {"whole_slab": [-7.01, -2.14]}, "after": {"whole_slab": [-7.19, -2.71]}}, "HSE06": {"before": {"whole_slab": [-7.74, -1.76]}, "after": {"whole_slab": [-7.83, -2.3]}}}, "rise_of_the_vacuum_level_over_the_held_atoms'_potential": {"r²SCAN+rVV10": 0.58, "RPBE": 0.59, "rev-vdW-DF2": 0.55, "HSE06": 0.56}}, "other_structures": {"others_that_r²SCAN+rVV10_relaxed_to_within_0.01_to_0.2_eV_a_cell": 1, "some_with_other_sites_or_bonds (which needn't be the next lowest)": [{"r²SCAN+rVV10_energy_above_this_one_eV_a_cell": 0.09, "added_atoms": "2 Cl bonded to 1 Hf; 2 Cl bonded to 2 Hf. Broken bonds of the surface's own: 0."}, {"r²SCAN+rVV10_energy_above_this_one_eV_a_cell": 0.6, "added_atoms": "2 Cl bonded to 1 Hf; 2 Cl bonded to 2 Hf. Broken bonds of the surface's own: 1."}]}, "structure": {"about": "Relaxed in r²SCAN+rVV10, in Cartesian Å, and without its 81 deepest atoms.", "cell": [[11.87, 0.0, 0.0], [-4.945, 11.033, 0.0], [0.0, 0.0, 31.0]], "added": ["Cl 8.36 3.10 12.95", "Cl -3.08 10.54 12.95", "Cl 2.56 6.89 12.93", "Cl 6.71 6.24 12.69"], "others": ["H 0.37 1.97 12.91", "H 1.01 9.31 12.89", "O 0.39 2.54 12.13", "O 1.04 9.90 12.13", "O 3.32 1.73 11.48", "O 3.96 9.09 11.48", "O -2.28 5.40 11.47", "O -1.51 8.88 11.27", "O 4.08 5.20 11.24", "O 9.73 1.50 11.18", "O 0.15 5.13 11.18", "O 5.76 1.45 11.17", "Hf -1.27 3.51 11.16", "Hf 4.94 7.22 11.15", "Hf -0.61 10.87 11.14", "O 6.40 8.80 11.12", "Hf 4.54 3.25 10.79", "Hf -1.07 6.92 10.77", "Hf 5.20 10.59 10.75", "Hf 7.67 2.01 10.71", "Hf -3.56 9.37 10.71", "Hf 2.04 5.69 10.70", "O 6.51 3.82 10.62", "O 0.88 7.50 10.53", "O 0.23 0.14 10.53", "Hf 1.51 1.73 10.48", "Hf 2.15 9.09 10.48", "Hf 7.80 5.38 10.46", "O 2.41 3.70 10.08", "O -3.19 7.38 10.08", "O 8.01 0.02 10.07", "O -2.30 10.93 9.88", "O 3.29 7.28 9.87", "O 8.91 3.59 9.87", "O 6.05 6.43 9.65", "O -0.21 2.80 9.60", "O 0.44 10.16 9.60"]}, "run_times": ["r²SCAN+rVV10 relaxation of the starting surface in our DFT code, with other functionals' single points (126 atoms): 916 s on 16 vCPUs (AMD EPYC).", "r²SCAN+rVV10 relaxations of a gas in our DFT code, with other functionals' single points, 5 runs (2 to 3 atoms): 29 to 800 s each on 8 vCPUs (AMD EPYC).", "r²SCAN+rVV10 relaxations with the treatment undone, in our DFT code (126 atoms): 364 s on 16 vCPUs (AMD EPYC).", "HSE06 single points in our DFT code, from r²SCAN+rVV10's states (126 atoms): 82 s on one H100.", "basin hopping on the learned potentials PET-MAD-XS and PET-MAD-S (1.6), 2 runs (122 atoms): 1,200 to 1,961 s each on 16 vCPUs (AMD EPYC).", "r²SCAN+rVV10 relaxations of a coverage's candidates in our DFT code, with other functionals' single points (122 atoms): 4,560 s on 16 vCPUs (AMD EPYC).", "relaxations with a learned potential, and not DFT, 2 runs (122 atoms): 2 s each on one shared H100.", "a look for atoms to remove, on the learned potential PET-MAD-S (1.6): 1 s on 16 vCPUs (AMD EPYC).", "HSE06 single points in our DFT code, from r²SCAN+rVV10's states (122 atoms): 73 s on one H200."]}